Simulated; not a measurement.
{"formula": "BaHgSbH", "space_group": "P3m1", "property": "Mössbauer parameters", "of": {"nucleus": "121Sb"}, "method": {"name": "r²SCAN+rVV10", "program": "dft", "known_error": "In our tests its isomer shifts missed 16 measured ones by 0.5 mm/s on average, and its quadrupole couplings missed 83 measured ones of various elements, three of them Sb's, by 10% in the median."}, "notes": ["The parameters are for atoms at rest. Velocities are for the γ ray of 37.13 keV. The coupling is eQVzz, for the ground level's tabulated quadrupole moment Q of −543 mb (Stone, IAEA, INDC(NDS)-0833, 2021).", "The isomer shift is against InSb, from the density at the nucleus by a straight line that is fitted to the measured shifts of 16 sites. In our tests that line put InSb itself at +0.47 mm/s, and not at zero. How well it ranks similar crystals hasn't been tested.", "Spin–orbit coupling is left out, which can move the gradients at and beside Hg and Sb. In our tests it moved some heavy elements' by next to nothing, and Bi's in Bi₂Se₃ by over half.", "The remaining notes are on the crystal's structure and ground state.", "The ground state's two gaps alone don't show whether spin–orbit coupling has inverted the bands.", "With spin–orbit coupling a gap in r²SCAN+rVV10 is usually too narrow, unless the bands are inverted, so it needn't be nearer the real one than the gap without."], "caution": "The crystal's structure or ground state is in some doubt; see the notes after the results.", "values": {"sites": {"Sb": {"isomer_shift_mm_per_s": 0.65, "quadrupole_coupling_mm_per_s": 9.72, "Vzz_1e21_V_per_m2": -22.2, "asymmetry": 0, "Vzz_axis": "along c"}}}, "structure": {"cell": {"a": 4.744, "c": 5.22}, "sites": [["Ba", "1a", 0, 0, 0], ["Hg", "1b", "1/3", "2/3", 0.4243], ["Sb", "1c", "2/3", "1/3", 0.5627], ["H", "1b", "1/3", "2/3", 0.0596]], "relaxed_in": "r²SCAN+rVV10", "starting_structure": "a calculated one from the Alexandria database"}, "ground_state": {"method": "r²SCAN+rVV10", "program": "dft", "energy_above_hull_meV_per_atom": 0, "magnetic_order": "none"}, "notes_on_the_results": {"notes": ["By Löwdin's projections, Sb's valence shell holds 1.65 s and 4.08 p electrons, of which the p orbital along the axis of Vzz holds 1.44 electrons, and the two across it 1.32 each on average. These counts move charge from anions to cations, so they compare only between sites with like neighbours, and to about 0.03 electron. In our tests an imbalance of under 0.2 electron followed the gradient poorly. In a few test crystals an s electron was worth about −19 mm/s of shift, and a p electron +1.", "The remaining notes are on the crystal's structure and ground state.", "In r²SCAN+rVV10, a gap as narrow as this crystal's is often half the real one, or less."]}, "run_times": {"this_property": ["r²SCAN+rVV10 single point with electric field gradients (4 atoms, 448 k-points): 12 s on 4 vCPUs (Intel Xeon).", "r²SCAN+rVV10 single point (4 atoms, 448 k-points): 15 s on 4 vCPUs (Intel Xeon).", "Together these used 1.8 vCPU-minutes."]}}